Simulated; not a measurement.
{"property": "capture of carriers at a defect's level", "host": "wurtzite AlN", "formula": "AlN", "space_group": "P6_3mc", "defect": "Ca on a site of Al next to a vacancy of Al", "symbol": "Ca_Al–v_Al", "level": "(0/-1)", "series": ["Capture at the levels of Ca_Al–v_Al in wurtzite AlN", "Capture at the (0/-1) level of Ca_Al in wurtzite AlN, alone and with a neighbouring defect", "Capture at the (0/-1) level of v_Al in wurtzite AlN, alone and with a neighbouring defect"], "method": "Every value is calculated by DFT, and not measured, in our plane-wave PAW DFT code. Each is under its method's name: the screened hybrid HSE06; DD-r²SCAN, which is r²SCAN with a share of 1/ε∞ = 0.236 of unscreened exact exchange; the middle-range hybrid HISS; or plain r²SCAN, whose gap is too narrow. The cell has 160 sites, on r²SCAN's lattice, with one mean-value k-point and smooth cutoffs centred on 480 eV (HSE06 and HISS) and 510 eV (DD-r²SCAN and r²SCAN). Each charge's start came from a search of many sites, shapes and spins in r²SCAN and HSE06, on an earlier build. HSE06 relaxed those starts. To find two states that a downhill path joins, one charge's structure is then given the other charge and relaxed. Each method relaxed both states at those spins, and followed each along the line through the minima, with closed shells kept unpolarised. Lower electronic states were searched for at both minima's structures, and not at the other points. The points take a looser SCF tolerance than the default, which moved a test's energy by under 0.2 meV. Where the carrier leaves its orbital on the defect, the difference of the two curves is extended as a straight line. Levels have Kumagai and Oba's correction (Phys. Rev. B 89, 195205), and count from that method's own band edges. The ions beyond the cell are added, as a second vibration that a point charge displaces, to the relaxation energies, Huang–Rhys factors, light, barriers and cross-sections. Cross-sections follow Alkauskas, Yan and Van de Walle (Phys. Rev. B 90, 075202), on each method's anharmonic curves. All take HSE06's electron–phonon coupling with the bands within 26 meV of the edge, uncorrected for the cell's charge, and a point charge's Sommerfeld factor at HSE06's harmonic mean mass. That analysis is by our own code. There is no spin–orbit coupling, dispersion term, vibrational entropy or narrowing of the gap by vibrations.", "lab_check": {"result": "This kind missed most of the marks that were set before it was compared with measurements. Only its levels passed. The figures are HSE06's, mostly for Si, Ge and GaN, and no gate oxide or silicon nitride was checked.", "levels": "Passed in HSE06 and DD-r²SCAN, and missed in the other two. 55 of 57 were found, and missed by 0.13 eV on average (10% of the gap), and by up to 0.67. DD-r²SCAN's missed by 0.13, HISS's by 0.18 and r²SCAN's by 0.28. Differences within a host missed by 0.14 eV, which is 90% of their mean size, though those over 0.2 eV had the right sign in 93% of pairs. The only three in oxides (Ga₂O₃ and ZnO) were all about 0.4 eV too shallow (34 to 71% of their depth). HSE06's gaps of GaN and AlN are 8% too narrow, and the other hybrids' 5 to 16% too wide. Oxides' gaps may be further off.", "relaxation_energies": "Missed. 20 were too large by 0.17 eV on average (53% of the measured mean), as an offset and not a factor, and the other hybrids' were larger still. In GaN about 0.07 eV of that comes from how the measured ones are defined. Changes within a host were good to 28%, and those over 0.1 eV had the right sign in 96% of pairs. Ten phonon energies were 37% too low, largely as they leave out the ions beyond the cell.", "light": "Missed. All 16 energies were too low, by 0.45 eV on average (17%; DD-r²SCAN's missed by 12% and HISS's by 11%) and by up to 1.3 in ZnO, though changes over 0.2 eV within a host all had the right sign. Ten widths in GaN were within 11% on average, but their order was unreliable.", "cross_sections": "Missed badly. 30 of 44 got a value. The 16 that release under three times their relaxation energy were off by a median factor of 10, and by up to 10⁵. The other 14 were off by a median factor of about 6,000, and by up to 10¹⁰ or more, nearly all too low, as were all 7 at attractive centres.", "barriers": "Missed. The cross-sections' own had a value for only 11, which missed by 0.02 eV on average, or as much as their size. Of the 16 classical barriers on the curves, 8 were under 0.1 eV, and the rest were 0.12 to 2.3 eV. So a high barrier or a small cross-section here doesn't show that the real capture is slow."}, "known_error": "A random sample, of 69 levels of 25 defects, was repeated in HSE06 in a cell about twice as large, at one k-point. In gaps over 2 eV the levels moved by 0.3% of the gap on average, the relaxation energies by 1.5% of their mean and the barriers by 5% of theirs. In narrower gaps those were 1.3%, 7% and 27%, the last mostly in a few cases. Cross-sections typically moved under twofold, but at worst by over 10⁵ (in Ge). By the later, fuller set of those repeats, about one in nine distances between the minima, and one in seven Huang–Rhys factors, moved by 10% or more. Searching 26 crossings in all coordinates changed their barriers by about 20% of their mean, and lowered 5 by over 0.1 eV. In a small cell, VASP's HSE06 repeated 172 sums of the two relaxation energies to 0.3% of their mean in the wider gaps, and to 0.5% in the narrower. In one more it ended in another electronic state, and was 55% higher. A barrier that rests on an extended curve is rough. Searching 61 defects again, with three times the random moves, found a lower state at 7 of their 183 stable charges (4%).", "definitions": "Q is the mass-weighted distance along the straight line from the higher charge's minimum (x = 0) to the lower's (x = 1). A charge's relaxation energy is its energy at the other's structure above its own minimum. Its phonon energy is from the cell's curvature along Q about that minimum, and its Huang–Rhys factor counts the phonons in its relaxation. A barrier on the curves is the least classical energy at which the two states meet, with the carrier at its band's edge. Tunnelling or a crossing off the line can make a real activation energy far lower, and a repulsive centre's field adds to it. Marcus's is (released − λ)²/4λ, for the mean relaxation energy λ, where the two are within twofold. A capture is inverted if it releases more than the final charge's relaxation energy. Light's energies are vertical ones, between the level and that band's edge. They're given where they lie in the gap and both charges keep the carrier on the defect, and don't show that it glows. A width is at half height, for a Gaussian. It takes one vibration along the line for all those in the cell, and so is narrower than they would give wherever soft and stiff ones both take part. A cross-section is for direct capture by many phonons alone, into one final structure, and is the coefficient over √(3kT/m), with the density-of-states mass. It leaves out capture through excited or hydrogen-like states, other vibrations, Auger capture and light, so a real one can be far larger. The carrier is taken to be in its band, though many oxides trap holes by themselves. A host's atom between the sites, with an empty site beside it, has sometimes just swung aside by about 1 Å, with its bonds whole. A small v is a vacancy.", "notes_with_values_in_HSE06_unless_they_name_another_method": ["Some of these results are doubtful; see the notes after them."], "band_gap_eV": {"HSE06": 5.59, "DD-r²SCAN": 6.65, "HISS": 6.62, "r²SCAN": 4.91}, "level_above_valence_band_eV": {"HSE06": 2.07, "DD-r²SCAN": 2.44, "HISS": 2.46, "r²SCAN": 1.44}, "distance_between_the_minima_u½Å": {"HSE06": 1.6, "DD-r²SCAN": 1.55, "HISS": 1.53, "r²SCAN": 1.58}, "longest_move_of_an_atom_Å": {"HSE06": 0.14, "DD-r²SCAN": 0.14, "HISS": 0.14, "r²SCAN": 0.14}, "part_of_each_relaxation_energy_from_ions_beyond_the_cell_eV": 0.2, "states": [{"charge": 0, "net_spin_μB": 0, "structure_in_HSE06": "One N lies between the sites, with 1 N at 1.25 Å, 2 Al at 2.08 to 2.09 Å and 1 Ca at 2.48 Å. One N lies between the sites, with 1 N at 1.25 Å and 2 Al at 2.02 to 2.03 Å. One Ca lies 0.52 Å from a 4-fold site of Al, with 4 N at 2.20 to 2.48 Å. A 4-fold site of N is empty, 1.07 Å from the N, 2.25 Å from the N and 1.43 Å from the Ca. A 4-fold site of Al is empty, 1.70 Å from the N, 1.70 Å from the N and 2.60 Å from the Ca. A 4-fold site of N is empty, 2.23 Å from the N, 1.05 Å from the N and 4.26 Å from the Ca.", "relaxation_energy_eV": {"HSE06": 1.11, "DD-r²SCAN": 1.18, "HISS": 1.26, "r²SCAN": 0.81}, "phonon_energy_meV": {"HSE06": 59, "DD-r²SCAN": 62, "HISS": 65, "r²SCAN": 56}, "Huang_Rhys_factor": {"HSE06": 17.0, "DD-r²SCAN": 17.0, "HISS": 18.0, "r²SCAN": 13.0}}, {"charge": -1, "net_spin_μB": 1, "structure_in_HSE06": "One N lies between the sites, with 1 N at 1.38 Å, 2 Al at 1.98 to 1.99 Å and 1 Ca at 2.40 Å. One Ca lies 0.54 Å from a 4-fold site of Al, with 5 N at 2.21 to 2.95 Å. A 4-fold site of N is empty, 1.01 Å from the N and 1.43 Å from the Ca. A 4-fold site of Al is empty, 1.64 Å from the N and 2.58 Å from the Ca. The two empty sites are 1.89 Å apart. Those two atoms are 2.40 Å apart. Of the host's other atoms, these have drawn apart: Al–N from 1.89 to 3.07 Å.", "relaxation_energy_eV": {"HSE06": 1.14, "DD-r²SCAN": 1.2, "HISS": 1.25, "r²SCAN": 1.05}, "phonon_energy_meV": {"HSE06": 55, "DD-r²SCAN": 58, "HISS": 60, "r²SCAN": 52}, "Huang_Rhys_factor": {"HSE06": 19.0, "DD-r²SCAN": 19.0, "HISS": 19.0, "r²SCAN": 18.0}}], "electron_capture": {"reaction": "Ca_Al–v_Al(0) + e⁻ → Ca_Al–v_Al(-1)", "centre": "neutral", "energy_released_eV": {"HSE06": 3.52, "DD-r²SCAN": 4.2, "HISS": 4.15, "r²SCAN": 3.47}, "barrier_rests_on_an_extended_curve_in": "HSE06, DD-r²SCAN and HISS", "barrier_on_the_curves_eV": {"DD-r²SCAN": "over 2.5"}, "Marcus's_barrier_eV": {"HSE06": 1.28, "DD-r²SCAN": 1.9, "HISS": 1.67, "r²SCAN": 1.73}, "emitted_light_eV": {"HSE06": 2.38, "DD-r²SCAN": 3.0, "HISS": 2.9, "r²SCAN": 2.41}, "its_width_at_0_K_eV": {"HSE06": 0.64, "DD-r²SCAN": 0.67, "HISS": 0.69, "r²SCAN": 0.62}, "absorbed_light_that_frees_the_carrier_eV": {"HSE06": 4.63, "DD-r²SCAN": 5.39, "HISS": 5.42, "r²SCAN": 4.27}, "doubts_on_the_cross_section": "In HSE06 the capture releases over three times its relaxation energy, where one vibration gives far too little, and other routes usually take over.", "direct_multiphonon_cross_section_at_300_K_cm²": {"HSE06": "under 1e-24", "DD-r²SCAN": "under 1e-24", "HISS": "under 1e-24", "r²SCAN": "under 1e-24"}, "in_HSE06": {"coupling_eV_per_u½Å": 0.013, "coupling_taken_at": "Ca_Al–v_Al(-1)", "Sommerfeld_factor_at_300_K": 1.0}}, "hole_capture": {"reaction": "Ca_Al–v_Al(-1) + h⁺ → Ca_Al–v_Al(0)", "centre": "attractive", "energy_released_eV": {"HSE06": 2.07, "DD-r²SCAN": 2.44, "HISS": 2.46, "r²SCAN": 1.44}, "barrier_rests_on_an_extended_curve_in": "HISS", "Marcus's_barrier_eV": {"HSE06": 0.2, "DD-r²SCAN": 0.33, "HISS": 0.29, "r²SCAN": 0.07}, "emitted_light_eV": {"HSE06": 0.96, "DD-r²SCAN": 1.26, "HISS": 1.2, "r²SCAN": 0.63}, "its_width_at_0_K_eV": {"HSE06": 0.56, "DD-r²SCAN": 0.61, "HISS": 0.68, "r²SCAN": 0.46}, "absorbed_light_that_frees_the_carrier_eV": {"HSE06": 3.21, "DD-r²SCAN": 3.65, "HISS": 3.71, "r²SCAN": 2.49}, "doubts_on_the_cross_section": "An attractive centre often captures much faster through its hydrogen-like states.", "direct_multiphonon_cross_section_at_300_K_cm²": {"HSE06": 1.7e-18, "DD-r²SCAN": 7.3e-20, "HISS": 1.7e-18, "r²SCAN": 1.6e-17}, "its_range_among_the_hybrids_in_decades": 1.4, "in_HSE06": {"coupling_eV_per_u½Å": 0.0023, "coupling_taken_at": "Ca_Al–v_Al(0)", "Sommerfeld_factor_at_300_K": 16.0, "coefficient_at_300_K_cm³_per_s": 1.6e-11, "cross_section_cm²": {"150 K": 2.2e-18, "450 K": 2e-18}, "its_activation_energy_near_300_K_eV": 0.0}}, "agreement_between_methods": {"the_level_lies": {"in the gap's lower half": "HSE06, DD-r²SCAN, HISS and r²SCAN"}, "the_lower_barrier_on_the_curves_is": {"the hole's": "HSE06, DD-r²SCAN, HISS and r²SCAN"}, "the_electron's_capture_is": {"inverted": "HSE06, DD-r²SCAN, HISS and r²SCAN"}, "the_hole's_capture_is": {"inverted": "HSE06, DD-r²SCAN, HISS and r²SCAN"}, "range_of_λ_among_the_hybrids_as_percent_of_its_mean": 11}, "atoms_in_HSE06": {"orbital_that_takes_the_carrier": "By Löwdin's projections at x = 0.5 and one k-point, which can make like atoms differ, it has 40% on N2 (mostly p) and 39% on N1 (mostly p), and 2% on the half of the atoms that is furthest from the defect.", "bonds_and_near_distances_that_change_most_Å_from_0_to_-1": ["N1–N2 1.247 → 1.377", "Al2–N2 2.032 → 1.931", "Al4–N1 2.089 → 1.988", "Al3–N1 2.081 → 1.982", "Al1–N2 2.022 → 1.934", "N1–Ca1 2.479 → 2.402", "N4–N3 3.362 → 3.433"], "shortest_distances_between_a_vacancy's_neighbours_Å": ["N–N 1.25 → 1.38 (3.11 in the perfect crystal)", "N–N 3.27 → 3.26 (3.11 in the perfect crystal)", "N–N 3.29 → 3.29 (3.11 in the perfect crystal)", "N–N 3.30 → 3.30 (3.07 in the perfect crystal)", "N–N 3.31 → 3.32 (3.07 in the perfect crystal)", "N–N 3.36 → 3.43 (3.07 in the perfect crystal)"], "columns": "atom | place at x = 0, in Å from the defect's middle | move to x = 1, in Å | moments at x = 0 and 1, in μB | Bader charges likewise", "nearest_atoms": ["N1 | -0.18 -0.55 -0.40 | -0.03 0.05 0.07 | 0.00 0.37 | -0.91 -1.25", "Ca1 | -2.17 0.68 0.43 | 0.02 0.01 0.01 | 0.00 0.03 | 1.49 1.48", "N2 | 1.06 -0.55 -0.40 | 0.10 0.05 0.07 | 0.00 0.39 | -0.86 -1.23", "Al1 | 1.90 -0.12 -2.19 | -0.02 -0.04 0.10 | 0.00 0.02 | 2.47 2.47", "N3 | 0.39 2.66 -0.14 | 0.00 0.04 0.00 | 0.00 0.00 | -2.41 -2.41", "Al2 | 1.90 -2.13 0.56 | -0.01 0.06 -0.03 | 0.00 0.03 | 2.46 2.47", "N4 | 0.40 0.70 2.60 | 0.00 0.01 0.07 | 0.00 0.00 | -2.42 -2.42", "Al3 | -1.01 -2.19 0.58 | 0.04 0.08 -0.04 | 0.00 0.02 | 2.45 2.46", "Al4 | -1.01 -0.14 -2.28 | 0.05 -0.04 0.13 | 0.00 0.02 | 2.46 2.46", "N5 | -2.66 2.75 -0.13 | 0.00 0.01 0.00 | 0.00 0.00 | -2.38 -2.39", "N6 | -2.65 0.73 2.63 | 0.00 0.00 0.01 | 0.00 0.00 | -2.40 -2.40", "Al5 | 3.84 0.94 0.65 | -0.11 -0.04 -0.03 | 0.00 0.02 | 2.43 2.42", "N7 | -4.27 -0.22 -0.11 | -0.01 0.01 0.01 | 0.00 0.00 | -2.41 -2.41"]}, "curves_in_HSE06": {"columns": "x | Q in u½Å | the cell's energy in eV above its own minimum, of Ca_Al–v_Al(0) | of Ca_Al–v_Al(-1). Brackets mark a point that the curve leaves out, as one charge's electrons are changing their state there or before it, and a dash one that wasn't obtained.", "points": ["-1.44 | -2.30 | 2.628 | (5.781)", "-1.09 | -1.74 | 1.422 | (4.209)", "-0.73 | -1.17 | 0.618 | 2.894", "-0.37 | -0.60 | 0.153 | 1.798", "0.00 | 0.00 | 0.000 | 0.942", "0.25 | 0.40 | 0.063 | 0.526", "0.50 | 0.80 | 0.247 | 0.232", "0.75 | 1.20 | 0.540 | 0.057", "1.00 | 1.60 | 0.907 | 0.000", "1.39 | 2.22 | 1.530 | 0.137", "1.81 | 2.90 | 2.268 | 0.597", "2.25 | 3.60 | (3.075) | 1.394", "2.72 | 4.35 | – | (2.050)"]}, "host_crystal": {"primitive_cell_Å": ["3.1071 0.0000 0.0000", "-1.5536 2.6908 0.0000", "0.0000 0.0000 4.9789"], "supercell_matrix": [[-4, 0, 0], [1, -2, 2], [2, 5, 0]], "nearest_image_Å": 12.4, "means_over_directions_in_r²SCAN": {"optical_permittivity": 4.24, "static_permittivity": 8.23, "mean_longitudinal_optical_phonon_meV": 113}, "masses_of_one_band_and_valley_in_HSE06": {"electron": {"density_of_states": 0.3, "harmonic_mean": 0.3}, "hole": {"density_of_states": 1.6, "harmonic_mean": 0.64}}}, "notes_on_the_results": {"notes_with_values_in_HSE06_unless_they_name_another_method": ["At the other charge's structure Ca_Al–v_Al(0) has a lower electronic state than the one whose values are given: by 0.21 eV in HSE06 (net spin 0 μB), 0.34 eV in DD-r²SCAN (net spin 0 μB), 0.26 eV in HISS (net spin 2 μB) and 0.23 eV in r²SCAN (net spin 0 μB).", "In r²SCAN the search's lowest Ca_Al–v_Al(-1) had a net spin of 3 μB, but that method's values here are at HSE06's spin."]}, "run_times": ["HSE06 relaxation and search for lower electronic states in our DFT code, 3 runs (159 atoms): 17 to 19 s each on one H100.", "HSE06 in our DFT code: both charges' relaxations, the points of both curves, and the searches for lower electronic states (159 atoms): 148 s on one H100.", "HSE06 relaxation of the perfect supercell, and band edges in the primitive cell, in our DFT code (160 atoms): 16 s on one H200.", "HSE06 electron–phonon couplings with the band edges in our DFT code (159 atoms): 86 s on one H100.", "DD-r²SCAN in our DFT code: both charges' relaxations, the points of both curves, and the searches for lower electronic states (159 atoms): 200 s on one H100.", "DD-r²SCAN relaxation of the perfect supercell, and band edges in the primitive cell, in our DFT code (160 atoms): 17 s on one H200.", "HISS in our DFT code: both charges' relaxations, the points of both curves, and the searches for lower electronic states (159 atoms): 195 s on one H100.", "HISS relaxation of the perfect supercell, and band edges in the primitive cell, in our DFT code (160 atoms): 34 s on one H200.", "r²SCAN in our DFT code: both charges' relaxations, the points of both curves, and the searches for lower electronic states (159 atoms): 595 s on 32 vCPUs (AMD EPYC 9755).", "r²SCAN relaxation of the perfect supercell, and band edges in the primitive cell, in our DFT code (160 atoms): 12 s on one H200."]}